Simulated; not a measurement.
{"formula": "CaB3O3(OH)5·4H2O", "space_group": "P2_1/c", "property": "the elastic constants, and the bulk, shear and Young's moduli", "method": {"name": "small strains, starting from the crystal as relaxed in rev-vdW-DF2", "program": "VASP 6.6.1", "run_in": "rev-vdW-DF2", "as_run": ["VASP strained the relaxed crystal, in rev-vdW-DF2."], "in_general": "The cell is strained slightly along each independent direction, its atoms are relaxed, and the elastic constants are read from the stresses, in the ground state's own method and magnetic order. The moduli are Hill's means for a dense polycrystal at 0 K. They say how a perfect crystal gives at first, and nothing of when it yields or breaks. Our DFT code, VASP or ABINIT gives the forces and stresses, and our own scripts fit the constants to them. Outside our DFT code they also relax the atoms, and they correct VASP's stress for its cutoff.", "caveats": ["The moduli of chains, molecules or separate atoms can depend strongly on how dispersion forces are treated. In our tests on seven such crystals, rVV10 multiplied r²SCAN's bulk modulus by 1.0 to 2.1, most in a noble gas and least in those with hydrogen bonds."]}, "notes": ["VASP strained the relaxed crystal, in rev-vdW-DF2.", "The moduli of chains, molecules or separate atoms can depend strongly on how dispersion forces are treated. In our tests on seven such crystals, rVV10 multiplied r²SCAN's bulk modulus by 1.0 to 2.1, most in a noble gas and least in those with hydrogen bonds."], "values": {"bulk_modulus_in_GPa": 34, "shear_modulus_in_GPa": 16, "Young's_modulus_in_GPa": 42}, "structure": {"cell": {"a": 8.354, "b": 11.378, "c": 10.925, "beta": 113.27}, "sites": [["Ca", "4e", 0.1409, 0.1422, 0.0191], ["H", "4e", 0.0383, 0.7017, 0.798], ["H", "4e", 0.1998, 0.7204, 0.027], ["H", "4e", 0.197, 0.0494, 0.4212], ["H", "4e", 0.1681, 0.0987, 0.5922], ["H", "4e", 0.2851, 0.1024, 0.2895], ["H", "4e", 0.3351, 0.5965, 0.6517], ["H", "4e", 0.3484, 0.5888, 0.8486], ["H", "4e", 0.3505, 0.1428, 0.5935], ["H", "4e", 0.3819, 0.0793, 0.8967], ["H", "4e", 0.3723, 0.7232, 0.8321], ["H", "4e", 0.3429, 0.2365, 0.3095], ["H", "4e", 0.4495, 0.6366, 0.1956], ["H", "4e", 0.5016, 0.6509, 0.4835], ["B", "4e", 0.0143, 0.5266, 0.7503], ["B", "4e", 0.1881, 0.6095, 0.4449], ["B", "4e", 0.2392, 0.5819, 0.2317], ["O", "4e", 0.0023, 0.6524, 0.7173], ["O", "4e", 0.0357, 0.5347, 0.378], ["O", "4e", 0.1032, -0.0051, 0.6814], ["O", "4e", 0.1171, 0.7238, 0.4639], ["O", "4e", 0.1948, 0.4955, 0.8422], ["O", "4e", 0.2212, 0.1498, 0.5441], ["O", "4e", 0.2932, 0.6268, 0.3596], ["O", "4e", 0.3249, 0.6106, 0.1505], ["O", "4e", 0.2994, 0.5501, 0.5688], ["O", "4e", 0.3374, 0.1675, 0.2524], ["O", "4e", 0.382, 0.154, 0.9411], ["O", "4e", 0.4245, 0.6468, 0.8267]], "relaxed_in": "rev-vdW-DF2", "starting_structure": "one from the Crystallography Open Database (Clark, Acta Crystallographica, 1959, doi:10.1107/S0365110X59000457), to which we added H by geometry"}, "notes_on_the_results": {"notes": ["Elastic constants in GPa (atoms relaxed under strains of about 1%, x along a and y in the plane of a and b): C₁₁ = 64.4, C₁₂ = 20.0, C₁₃ = 19.3, C₂₂ = 50.6, C₂₃ = 29.1, C₃₃ = 52.5, C₄₄ = 26.1, C₅₅ = 11.5, C₆₆ = 15.9, C₁₅ = 1.4, C₂₅ = 0.8, C₃₅ = −2.5, C₄₆ = −1.7.", "A polycrystal, by Hill's mean: bulk modulus 33.8 GPa, shear modulus 16.3 GPa, Young's modulus 42.1 GPa, Poisson's ratio 0.29."]}, "run_times": {"this_calculation": ["The learned potential PET-OMat, finite-difference Hessian to precondition DFT's relaxation, 9 runs (116 atoms): 47 to 99 s each on 4 vCPUs, summing to 11 min.", "VASP, rev-vdW-DF2 relaxation in a fixed cell for the elastic constants, 9 runs (116 atoms, 24 k-points): from 31 min (2 steps) to 2.5 h (9 steps) on 32 vCPUs, summing to 12 h.", "Together these used 371 vCPU-hours."]}}